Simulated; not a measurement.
{"formula": "MnSnTeO6", "space_group": "P321", "property": "dielectric response", "method": {"name": "r²SCAN+U (U = 1.7 eV on Mn) finite displacements for the vibrations and the Born charges, by forces and Berry phases, and HSE06 perturbation theory for the electronic permittivity, at 0 K, in its magnetic order and averaged over that order's domains", "program": "dft", "known_error": "In our tests of this method on magnetic insulators in which HSE06 gave a value, most of them with a U, the electronic permittivity was typically 5% from the measured one (12 crystals, whose mean errors reached 10%), and the static one typically 7% (15, many measured at room temperature, whose mean errors reached 21%)."}, "notes": ["Perturbation theory here doesn't take r²SCAN with spin, so the electronic permittivity is HSE06's, on the same structure.", "The indices and the reflectance, at normal incidence, hold well below the gap and above the vibrations, and the polarisability is by Clausius and Mossotti's relation. A single permittivity is a mean over directions, and the single index and the reflectance follow from the mean electronic permittivity. The principal indices are listed lowest first, and the birefringence is their spread.", "Tensors have x along a and y in the plane of a and b, and a Born tensor is that of the atom at its site's listed position, with a row for each direction of the field. An element's sites are numbered in the structure's order.", "The listed frequencies are harmonic, at Γ and transverse, with each degenerate set given once. Stability away from Γ wasn't calculated.", "The static permittivity is for a cell that keeps its shape, so it leaves out any part from a piezoelectric strain.", "The values leave out spin–orbit coupling.", "The remaining notes are on the crystal's structure and ground state.", "In our tests on oxides of divalent Mn or Ni, the gap in r²SCAN with a U was mostly too narrow, by up to 1.8 eV.", "r²SCAN+U can choose the wrong magnetic order, or give one to a crystal that really has none."], "caution": "Some of these results are doubtful; see the notes after them.", "structure": {"cell": {"a": 8.827, "c": 4.809}, "sites": [["Mn", "3e", 0.3722, 0, 0], ["Sn", "3f", 0.7006, 0, 0.5], ["Te", "1a", 0, 0, 0], ["Te", "2d", "1/3", "2/3", 0.4913], ["O", "6g", 0.0951, 0.2073, 0.2249], ["O", "6g", 0.1254, 0.5908, 0.2712], ["O", "6g", 0.2243, 0.4548, 0.7144]], "relaxed_in": "r²SCAN+U (U = 1.7 eV on Mn)", "starting_structure": "a calculated one from the Open Quantum Materials Database"}, "values": {"static_permittivity": 10.8, "electronic_permittivity": 3.82, "ionic_permittivity": 6.97, "refractive_index": 1.95, "principal_refractive_indices": [1.902, 1.979, 1.979], "birefringence": 0.077, "reflectance_below_the_gap": 0.104, "electronic_polarisability_Å3_per_formula_unit": 12.5, "static_permittivity_tensor": [[11.1, 0, 0], [0, 11.1, 0], [0, 0, 10.2]], "electronic_permittivity_tensor": [[3.91, 0, 0], [0, 3.91, 0], [0, 0, 3.62]], "born_charges_e": [{"site": "Mn", "mean": 2.58, "tensor": [[2.5, 0, 0], [0, 2.53, 0.02], [0, 0.19, 2.71]]}, {"site": "Sn", "mean": 4.19, "tensor": [[4.55, 0, 0], [0, 4.36, 0.06], [0, 0.63, 3.65]]}, {"site": "Te1", "mean": 5.32, "tensor": [[5.22, 0, 0], [0, 5.22, 0], [0, 0, 5.53]]}, {"site": "Te2", "mean": 4.88, "tensor": [[5.37, -0.15, 0], [0.15, 5.37, 0], [0, 0, 3.89]]}, {"site": "O1", "mean": -2.06, "tensor": [[-1.81, -0.14, -0.54], [-0.16, -2.25, -0.64], [-0.52, -0.62, -2.12]]}, {"site": "O2", "mean": -1.91, "tensor": [[-2.39, -0.04, -0.13], [-0.11, -1.7, -0.44], [-0.14, -0.45, -1.64]]}, {"site": "O3", "mean": -1.93, "tensor": [[-1.78, 0.29, 0.35], [0.19, -2.36, 0.32], [0.36, 0.36, -1.64]]}], "infrared_active_frequencies_cm-1": [110, 111, 130, 134, 149, 158, 167, 169, 184, 192, 216, 227, 232, 256, 284, 293, 300, 316, 319, 324, 325, 360, 392, 439, 462, 483, 499, 513, 527, 577, 591, 598, 607, 624, 662, 666, 679, 685, 696, 737], "permittivity_that_each_adds": [0.01, 0.0, 0.3, 0.05, 0.06, 0.54, 0.0, 0.55, 0.04, 0.77, 0.02, 0.07, 0.68, 0.02, 0.0, 0.42, 0.1, 0.24, 0.12, 0.05, 0.2, 0.16, 0.15, 0.23, 0.72, 0.0, 0.26, 0.18, 0.23, 0.3, 0.05, 0.05, 0.14, 0.0, 0.06, 0.11, 0.02, 0.0, 0.01, 0.04], "other_optical_frequencies_cm-1": [116, 143, 240, 264, 335, 379, 479, 486, 599, 614, 690, 772], "highest_polar_longitudinal_frequency_cm-1": 763}, "ground_state": {"method": "r²SCAN+U", "program": "dft", "energy_above_hull_meV_per_atom": 0, "magnetic_order": "ferrimagnetic", "kind_of_order_is_decided_in_this_method": false}, "notes_on_the_results": {"notes": ["Of the 6.97 that the ions add to the mean permittivity, 0.77 comes from the vibration at 192 cm⁻¹ (kinetic energy 71% Mn and 19% O), 0.72 from that at 462 cm⁻¹ (89% O) and 0.68 from that at 232 cm⁻¹ (65% O and 22% Sn). The lowest vibration that adds 0.1 or more is at 130 cm⁻¹ (50% Mn, 24% Te, 15% Sn and 11% O), and adds 0.30. The polar vibrations' mean frequency, weighted by what each adds and taken over inverse squares, is 236 cm⁻¹.", "The lowest optical vibration's kinetic energy is 59% Te, 23% O and 13% Sn, and the highest one's 98% O.", "Where the gap without exact exchange is narrow or closed, as it is here, HSE06's electronic permittivity can be far off.", "For comparison, the crystal was relaxed again and calculated wholly in PBEsol, with a U of 3.9 eV on Mn. Its volume there is 0.5% larger. Its gap on the k-mesh is then 0.88 eV. That gives a mean electronic permittivity of 4.49 and a static one of 12.1, with the lowest vibration at 105 cm⁻¹. That relaxation, and any run in PBEsol with phonons or Berry phases, count in this record's times, but not in its values.", "The remaining notes are on the crystal's structure and ground state.", "The magnetic order is undecided, since the lowest states are too close to rank with confidence.", "The gap depends on the order: in r²SCAN+U and on the same k-points, another state, with opposed spins and no net moment, has a gap that is 0.23 eV wider."]}, "run_times": {"this_property": ["r²SCAN+U finite-difference Γ-point phonons with their ground state (27 atoms, 84 k-points, spin-polarised): 32 min on 16 vCPUs (AMD EPYC).", "r²SCAN+U single point with Berry-phase polarisation, 82 runs (27 atoms, 200 k-points, spin-polarised): 50 s to 2.4 min each on 16 vCPUs (AMD EPYC), summing to 1.9 h.", "HSE06 single point (27 atoms, 36 k-points, spin-polarised): 1.8 min on 16 vCPUs (AMD EPYC).", "HSE06 DFPT permittivity and Born charges with their ground state (27 atoms, 36 k-points, further k-points of its own for the field's response, spin-polarised): 18 min on 32 vCPUs (AMD EPYC).", "PBEsol+U single point, 2 runs (27 atoms, spin-polarised): 29 s (36 k-points) and 82 s (144 k-points) on 4 vCPUs (Intel Xeon 6975P-C).", "PBEsol+U relaxation (27 atoms, 72 k-points, spin-polarised, 5 steps): 5 s on one H100 GPU.", "PBEsol+U single point with band energies (27 atoms, 144 k-points, bands at 110 k-points, spin-polarised): 60 s on 16 vCPUs (AMD EPYC).", "PBEsol+U single point with band energies (27 atoms, 144 k-points, bands at 5 k-points, spin-polarised): 85 s on 4 vCPUs (Intel Xeon 6975P-C).", "PBEsol+U DFPT Γ-point phonons, permittivity and Born charges with their ground state (27 atoms, 84 k-points, further k-points of its own for the field's response, spin-polarised): 10 min on 16 vCPUs (AMD EPYC).", "Together these used 53 vCPU-hours and 5 s of an H100."]}}